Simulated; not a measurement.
{"formula": "MgPt5", "space_group": "Cmmm", "property": "Bader charges", "method": {"name": "r²SCAN, with Bader's analysis of the density", "program": "our DFT code", "known_error": "In our tests on over 100 crystals, our DFT code's and VASP's mean charges of an element differed by 0.01 e in the median, and by about 0.3 e at most, in perchlorates, where our DFT code's match a calculation with all the electrons."}, "notes": ["Sites are numbered by element in the order of the structure's list, and are given only where an element's atoms differ by 0.05 e or more.", "A Bader charge is not an oxidation state: in a salt it's usually smaller, and in an alloy it also counts how the atoms share the space.", "Our own script averages the atoms' charges, and gives any maximum of the density on a bond between two like atoms of a non-metal or metalloid to those atoms.", "Electrons between the atoms, as in an electride, count as an atom's unless the density has a maximum there.", "The values leave out spin–orbit coupling."], "structure": {"cell": {"a": 3.934, "b": 11.9, "c": 3.895}, "sites": [["Mg", "2a", 0, 0, 0], ["Pt", "2c", 0.5, 0, 0.5], ["Pt", "4i", 0, 0.3388, 0], ["Pt", "4j", 0, 0.1685, 0.5]], "relaxed_in": "r²SCAN", "starting_structure": "a calculated one from the Alexandria database"}, "values": {"mean_charges_e": {"Mg": 1.66, "Pt": -0.33}, "charges_of_unlike_sites_e": {"Pt1": -0.48, "Pt2": -0.3, "Pt3": -0.29}, "mean_basin_volumes_Å3": {"Mg": 4.8, "Pt": 17.3}}, "ground_state": {"method": "r²SCAN", "program": "our DFT code", "energy_above_hull_meV_per_atom": 1, "magnetic_order": "none"}, "run_times": {"this_property": ["Our DFT code, r²SCAN single point with Bader charges (6 atoms, 972 k-points): 27 s on 4 vCPUs (AMD EPYC)."]}}